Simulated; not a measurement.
{"formula": "ZrPtCuZn", "space_group": "F-43m", "property": "Bader charges", "method": {"name": "r²SCAN, with Bader's analysis of the density", "program": "our DFT code", "known_error": "In our tests on over 100 crystals, our DFT code's and VASP's mean charges of an element differed by 0.01 e in the median, and by about 0.3 e at most, in perchlorates, where our DFT code's match a calculation with all the electrons."}, "notes": ["A Bader charge is not an oxidation state: in a salt it's usually smaller, and in an alloy it also counts how the atoms share the space.", "Our own script averages the atoms' charges, and gives any maximum of the density on a bond between two like atoms of a non-metal or metalloid to those atoms.", "Electrons between the atoms, as in an electride, count as an atom's unless the density has a maximum there.", "The values leave out spin–orbit coupling."], "structure": {"cell": {"a": 6.315}, "sites": [["Zr", "4a", 0, 0, 0], ["Pt", "4c", 0.25, 0.25, 0.25], ["Cu", "4d", 0.75, 0.75, 0.75], ["Zn", "4b", 0.5, 0.5, 0.5]], "relaxed_in": "r²SCAN", "starting_structure": "a calculated one from the Open Quantum Materials Database"}, "values": {"mean_charges_e": {"Zr": 1.73, "Pt": -1.59, "Cu": -0.36, "Zn": 0.23}, "mean_basin_volumes_Å3": {"Zr": 12.8, "Pt": 22.7, "Cu": 14.5, "Zn": 13.0}}, "ground_state": {"method": "r²SCAN", "program": "our DFT code", "energy_above_hull_meV_per_atom": 96, "magnetic_order": "none"}, "run_times": {"this_property": ["Our DFT code, r²SCAN single point with Bader charges (4 atoms, 15×15×15 k-mesh): 11 s on 4 vCPUs (AMD EPYC)."]}}